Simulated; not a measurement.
{"material": "amorphous SiO₂/largely crystalline HfO₂ with an oxide layer of 50% Pr and 50% W", "family": "dipole layers between amorphous silica and largely crystalline hafnia", "design": {"dopant": "Pr", "codopant": "W", "share": 50}, "added_cations_1e14_per_cm2": {"Pr": 3.63, "W": 3.63}, "method": "Learned potentials made this structure. NEP89 quenched the two films, and PET-MAD relaxed them, and then, with every mass set to 25 u, melted the middle of the stack at 5000 K, held it at 3200 K for 4.5 ps, cooled it to 1400 K in 9 ps and then to 100 K, and relaxed it. r²SCAN in our DFT code at 500 eV (PAW, Γ point, dipole correction) then relaxed it for up to 12 steps, towards 0.12 eV/Å. Atoms tagged 0 stayed where the potentials put them, and those tagged 2 moved as one body. The undoped stacks' and crystalline oxides' values were calculated beforehand in our DFT code, with the same PAW files. A threshold shift is the vacuum step of a blank, which is the same stack with a layer of HfO₂, less this stack's. The learned potential is poor for open 4f shells, so it melted La in place of Pr, and only the DFT relaxation tells the two apart. There Pr is trivalent, with its 4f electrons held in the core, so their levels are left out of the gap.", "check_against_measurements": "This method missed its check: for six elements, differences between mean shifts were 0.32 V off, where 0.25 was allowed and predicting no change gives 0.44. That supports a large change's direction, and not its size. The other quantities are unchecked. No measured shift was compared for Pr. No measured shift was compared for W.", "limits": "There is no silicon channel, gate metal or fixed charge, and the layer was put at the interface by hand. The potentials have no explicit long-range electrostatics. PET-MAD's energies favour large dipoles more than r²SCAN's do, so it probably exaggerates differences between layers. The slab's free faces can set its gap. The melt's height is fixed by an assumed volume for each oxide, which the added thickness mostly repeats.", "note": "This is one small glass. Its step scatters from glass to glass by 0.6 to 1.2 V, depending on the layer, so only the mean of many is a prediction. A state's shares are as our DFT code divides it among the atoms, and another division would give other shares.", "caution": "Some of these results are doubtful; see the notes after them.", "zero_of_the_shifts": "The blank only adds HfO₂ to HfO₂, which should shift nothing, yet its vacuum step lies 0.26 ± 0.05 V from that of the stack with no layer, for an unknown cause. So the zero of these shifts is unsure by about that much, and those from the blank were mostly more negative than the measured ones.", "threshold_shift_of_all_cells_V": {"mean": -0.408, "standard_error": 0.081, "cells": 127, "mean_from_the_stack_with_no_layer": -0.145}, "r2SCAN": {"vacuum_step_hafnia_less_silica_eV": -0.84, "slab_gap_eV": 3.241, "highest_filled_state_shares": {"Si": 0.0, "O": 0.95, "Hf": 0.05, "W": 0.0, "Pr": 0.0}, "lowest_empty_state_shares": {"Si": 0.02, "O": 0.42, "Hf": 0.0, "W": 0.55, "Pr": 0.0}, "threshold_shift_V": -0.854, "largest_force_left_eV_per_angstrom": 0.108, "dopants": {"Pr": {"effective_coordination_number": 5.79, "oxygen_bond_angstrom": 2.411, "share_of_its_oxygens_on_Si": 0.35, "share_of_its_oxygens_on_Hf": 0.55}, "W": {"effective_coordination_number": 4.36, "oxygen_bond_angstrom": 1.815, "share_of_its_oxygens_on_Si": 0.24, "share_of_its_oxygens_on_Hf": 0.35}}, "Si_O_Si_bridges": 40, "oxygens_on_one_Si": 16, "O_O_bonds": 0}, "structure_from_the_learned_potentials": {"cell_angstrom": [10.5, 10.5, 30.0], "elements": "Si O O O O O Si O O O O O Si Si O Si O O O Si O O O Si O Si Si Si O O Si Si O Si Si Si O O O Si Si O Si O O Si O O O O O Si O Si O O O O Si O Si O Si O O O O O O O O O O O O O O O Hf Hf O O O O O Hf Hf Hf Hf O O O O O O O Hf O Hf Hf O Hf O Hf Hf O O O O O Hf O O O O O O Hf O O O Hf O O Hf Hf O Hf O O Hf O Hf Hf O Hf O O O O O O Hf Hf O O O O W O O O O Pr O O O W O Pr W Pr O O O O O W Pr O", "tags": "11011111001111111000010010000111011000100000100000101010101000101110011111122212122121211121221121222221222111211212211212111112221221221112221111111111111111111111111111", "positions_angstrom": [[0.278, 1.454, 11.678], [0.209, 7.743, 11.438], [5.498, 1.942, 7.765], [9.564, 5.422, 11.466], [10.29, 1.913, 10.184], [3.703, 7.397, 10.142], [2.441, 6.711, 9.406], [7.445, 5.129, 13.82], [8.62, 5.064, 6.665], [3.021, 6.167, 7.971], [1.928, 1.457, 11.684], [7.244, 4.172, 11.391], [6.851, 8.23, 10.917], [9.76, 8.917, 12.045], [5.521, 8.654, 11.762], [0.003, 4.054, 21.194], [4.913, 4.867, 12.696], [2.45, 4.68, 5.762], [6.457, 4.384, 7.994], [3.416, 8.642, 6.226], [3.221, 0.674, 7.405], [8.324, 5.664, 9.199], [1.993, 8.897, 7.022], [6.089, 3.212, 6.943], [1.658, 0.478, 19.846], [8.752, 9.887, 7.287], [2.376, 6.126, 6.456], [6.188, 8.374, 7.777], [5.011, 3.895, 5.939], [3.848, 1.436, 9.869], [3.935, 8.236, 11.538], [3.293, 0.751, 11.237], [9.232, 0.253, 5.988], [8.06, 5.445, 10.772], [3.755, 0.426, 17.241], [0.744, 7.982, 7.549], [3.233, 3.182, 7.758], [9.786, 8.64, 7.46], [1.179, 7.681, 9.06], [7.53, 5.58, 7.781], [8.826, 3.444, 6.566], [0.48, 1.343, 7.605], [0.002, 1.269, 6.046], [3.533, 9.895, 5.196], [1.685, 5.7, 10.461], [3.462, 3.5, 6.158], [7.404, 2.807, 6.095], [4.726, 8.61, 7.159], [8.807, 0.345, 8.606], [3.287, 2.171, 5.252], [6.302, 2.832, 13.512], [3.953, 1.818, 8.307], [10.36, 2.367, 12.94], [2.821, 0.724, 5.799], [9.031, 4.741, 20.957], [9.991, 2.781, 5.638], [1.115, 5.639, 12.981], [9.069, 2.975, 8.108], [6.434, 4.394, 12.839], [6.768, 6.92, 7.359], [9.789, 1.638, 8.665], [0.836, 6.633, 6.618], [0.554, 6.165, 11.555], [7.237, 9.408, 7.113], [4.39, 1.032, 12.448], [3.542, 1.465, 16.027], [9.86, 8.583, 13.634], [3.229, 7.18, 5.545], [1.272, 0.677, 5.284], [8.269, 8.871, 11.39], [0.492, 2.587, 20.673], [6.416, 8.535, 9.38], [3.801, 5.885, 15.357], [1.111, 5.197, 21.044], [3.435, 2.14, 21.103], [10.031, 5.438, 24.755], [1.974, 5.444, 24.794], [7.542, 3.696, 22.986], [4.328, 0.252, 20.616], [0.826, 0.189, 24.375], [2.602, 9.771, 17.399], [10.068, 3.688, 22.798], [1.975, 8.938, 24.794], [7.13, 1.464, 18.03], [4.776, 5.45, 24.736], [10.328, 0.319, 20.757], [3.406, 8.943, 23.26], [2.074, 2.402, 19.324], [0.09, 5.387, 17.374], [2.799, 3.637, 14.407], [4.777, 1.95, 24.738], [5.918, 1.773, 20.622], [10.068, 7.19, 22.798], [4.817, 7.195, 22.778], [0.419, 4.08, 15.883], [4.125, 6.928, 19.026], [8.659, 5.446, 23.282], [7.137, 7.269, 19.7], [8.658, 1.946, 23.282], [0.826, 7.191, 24.377], [7.544, 7.198, 22.987], [6.067, 0.198, 24.37], [4.776, 8.948, 24.734], [8.984, 8.332, 19.16], [0.828, 3.69, 24.377], [2.288, 0.19, 22.976], [4.816, 3.693, 22.782], [3.768, 5.522, 21.148], [6.438, 3.91, 18.912], [8.304, 9.106, 15.489], [6.068, 3.697, 24.369], [9.428, 6.416, 18.811], [7.496, 9.296, 17.987], [7.216, 5.448, 24.799], [3.726, 8.877, 21.145], [2.29, 3.693, 22.98], [10.031, 8.946, 24.754], [0.686, 10.254, 17.98], [1.138, 4.188, 18.671], [1.978, 1.94, 24.794], [8.659, 1.623, 21.166], [6.068, 7.198, 24.366], [6.084, 7.692, 16.158], [0.316, 8.982, 19.73], [7.743, 5.34, 19.559], [5.222, 7.309, 20.641], [1.572, 8.046, 15.288], [3.407, 1.943, 23.262], [7.218, 1.949, 24.804], [7.54, 0.2, 22.988], [5.09, 3.695, 20.58], [7.216, 8.949, 24.8], [3.406, 5.445, 23.262], [7.424, 0.579, 19.936], [2.288, 7.193, 22.975], [8.658, 8.949, 23.281], [8.608, 9.423, 20.928], [1.79, 6.459, 17.785], [3.6, 3.934, 19.073], [4.815, 0.196, 22.781], [10.036, 1.94, 24.751], [10.066, 0.186, 22.795], [3.2, 5.458, 13.55], [2.454, 5.609, 19.569], [10.364, 10.386, 11.836], [3.385, 7.381, 12.757], [1.308, 1.713, 17.573], [3.159, 9.654, 11.23], [10.368, 8.437, 15.434], [6.154, 3.567, 16.206], [10.091, 8.575, 17.355], [6.254, 0.1, 14.779], [0.297, 10.302, 15.802], [3.902, 3.814, 16.422], [8.701, 4.277, 17.833], [8.604, 2.488, 15.848], [3.922, 1.163, 18.681], [6.03, 1.071, 13.278], [9.415, 0.442, 18.922], [9.602, 4.561, 14.035], [6.768, 9.279, 16.34], [3.584, 7.689, 16.792], [7.208, 0.65, 12.144], [7.088, 6.66, 11.203], [9.876, 6.616, 15.724], [5.94, 9.678, 20.167], [6.232, 5.363, 20.976], [7.534, 2.981, 17.159], [1.197, 1.942, 15.145], [5.039, 9.962, 16.96]]}, "structure_after_r2SCAN": {"cell_angstrom": [10.5, 10.5, 30.0], "elements": "Si O O O O O Si O O O O O Si Si O Si O O O Si O O O Si O Si Si Si O O Si Si O Si Si Si O O O Si Si O Si O O Si O O O O O Si O Si O O O O Si O Si O Si O O O O O O O O O O O O O O O Hf Hf O O O O O Hf Hf Hf Hf O O O O O O O Hf O Hf Hf O Hf O Hf Hf O O O O O Hf O O O O O O Hf O O O Hf O O Hf Hf O Hf O O Hf O Hf Hf O Hf O O O O O O Hf Hf O O O O W O O O O Pr O O O W O Pr W Pr O O O O O W Pr O", "tags": "11011111001111111000010010000111011000100000100000101010101000101110011111122212122121211121221121222221222111211212211212111112221221221112221111111111111111111111111111", "positions_angstrom": [[0.217, 1.486, 11.646], [0.053, 7.757, 11.324], [5.498, 1.942, 7.765], [9.478, 5.411, 11.44], [10.272, 1.978, 10.161], [3.678, 7.366, 10.152], [2.42, 6.698, 9.406], [7.288, 5.268, 13.706], [8.62, 5.064, 6.665], [3.021, 6.167, 7.971], [1.864, 1.471, 11.669], [7.112, 4.233, 11.309], [6.762, 8.282, 10.899], [9.656, 8.969, 11.936], [5.436, 8.68, 11.753], [-0.251, 4.21, 20.969], [4.766, 4.985, 12.561], [2.45, 4.68, 5.762], [6.457, 4.384, 7.994], [3.416, 8.642, 6.226], [3.221, 0.674, 7.405], [8.318, 5.694, 9.184], [1.993, 8.897, 7.022], [6.089, 3.212, 6.943], [1.443, 0.631, 19.65], [8.752, 9.887, 7.287], [2.376, 6.126, 6.456], [6.188, 8.374, 7.777], [5.011, 3.895, 5.939], [3.81, 1.467, 9.865], [3.851, 8.266, 11.518], [3.217, 0.76, 11.204], [9.232, 0.253, 5.988], [7.982, 5.483, 10.742], [3.56, 0.53, 17.046], [0.744, 7.982, 7.549], [3.233, 3.182, 7.758], [9.786, 8.64, 7.46], [1.188, 7.699, 9.053], [7.53, 5.58, 7.781], [8.826, 3.444, 6.566], [0.48, 1.343, 7.605], [0.002, 1.269, 6.046], [3.533, 9.895, 5.196], [1.603, 5.708, 10.439], [3.462, 3.5, 6.158], [7.404, 2.807, 6.095], [4.726, 8.61, 7.159], [8.807, 0.345, 8.606], [3.287, 2.171, 5.252], [6.149, 2.954, 13.387], [3.953, 1.818, 8.307], [10.267, 2.403, 12.89], [2.821, 0.724, 5.799], [8.772, 4.86, 20.704], [9.991, 2.781, 5.638], [0.978, 5.715, 12.95], [9.069, 2.975, 8.108], [6.283, 4.52, 12.742], [6.768, 6.92, 7.359], [9.789, 1.638, 8.665], [0.836, 6.633, 6.618], [0.448, 6.199, 11.506], [7.237, 9.408, 7.113], [4.299, 1.025, 12.416], [3.35, 1.551, 15.818], [9.704, 8.645, 13.511], [3.229, 7.18, 5.545], [1.272, 0.677, 5.284], [8.163, 8.976, 11.305], [0.264, 2.732, 20.495], [6.324, 8.574, 9.368], [3.619, 5.94, 15.3], [0.851, 5.366, 20.856], [3.212, 2.312, 20.875], [9.776, 5.613, 24.53], [1.719, 5.618, 24.569], [7.287, 3.87, 22.761], [4.106, 0.405, 20.4], [0.571, 0.363, 24.15], [2.396, 9.893, 17.226], [9.813, 3.862, 22.573], [1.72, 9.112, 24.57], [6.926, 1.62, 17.759], [4.52, 5.624, 24.511], [10.099, 0.493, 20.555], [3.151, 9.117, 23.035], [1.839, 2.554, 19.14], [-0.119, 5.503, 17.195], [2.652, 3.704, 14.264], [4.522, 2.124, 24.513], [5.697, 1.935, 20.374], [9.813, 7.364, 22.573], [4.562, 7.369, 22.553], [0.264, 4.163, 15.75], [3.912, 7.073, 18.814], [8.404, 5.62, 23.057], [6.91, 7.417, 19.479], [8.403, 2.12, 23.057], [0.571, 7.365, 24.152], [7.289, 7.372, 22.762], [5.812, 0.372, 24.145], [4.52, 9.122, 24.509], [8.779, 8.442, 18.992], [0.572, 3.864, 24.152], [2.033, 0.364, 22.752], [4.56, 3.868, 22.557], [3.532, 5.7, 20.931], [6.171, 4.061, 18.646], [8.125, 9.163, 15.354], [5.813, 3.871, 24.144], [9.222, 6.536, 18.638], [7.321, 9.482, 17.854], [6.96, 5.622, 24.574], [3.489, 9.04, 20.919], [2.035, 3.868, 22.755], [9.776, 9.121, 24.529], [0.478, 10.389, 17.809], [0.881, 4.326, 18.528], [1.722, 2.114, 24.569], [8.413, 1.784, 20.937], [5.813, 7.372, 24.142], [5.907, 7.791, 16.063], [0.096, 9.146, 19.555], [7.493, 5.485, 19.308], [4.997, 7.465, 20.431], [1.419, 8.148, 15.172], [3.152, 2.117, 23.038], [6.963, 2.124, 24.579], [7.285, 0.374, 22.763], [4.866, 3.839, 20.351], [6.96, 9.123, 24.575], [3.151, 5.619, 23.037], [7.205, 0.733, 19.689], [2.032, 7.367, 22.75], [8.403, 9.123, 23.056], [8.37, 9.598, 20.708], [1.576, 6.581, 17.59], [3.352, 4.1, 18.862], [4.56, 0.37, 22.556], [9.78, 2.114, 24.526], [9.811, 0.361, 22.57], [3.059, 5.509, 13.494], [2.205, 5.776, 19.386], [10.3, 10.42, 11.73], [3.242, 7.477, 12.747], [1.125, 1.854, 17.385], [3.084, 9.668, 11.13], [10.211, 8.527, 15.302], [5.893, 3.714, 15.964], [9.894, 8.679, 17.202], [6.155, 0.236, 14.698], [0.108, 10.398, 15.628], [3.691, 3.888, 16.367], [8.448, 4.448, 17.584], [8.353, 2.717, 15.561], [3.712, 1.326, 18.456], [5.946, 1.188, 13.187], [9.234, 0.651, 18.71], [9.442, 4.612, 13.923], [6.601, 9.383, 16.205], [3.417, 7.819, 16.641], [7.121, 0.767, 12.047], [7.043, 6.721, 11.158], [9.693, 6.7, 15.544], [5.707, 9.84, 19.944], [6.001, 5.508, 20.741], [7.291, 3.155, 16.905], [1.063, 2.042, 15.012], [4.829, 10.04, 16.789]]}, "notes_on_the_results": {"known_limit": "Where our DFT code holds a lanthanide's 4f shell in the core, it uses pslibrary's PAW files with an added f projector. That projector was set by agreement with VASP, so a repeat in VASP isn't wholly independent. "}, "run_times": ["melt and quench of 2 cells with the learned potential PET-MAD, 64 runs (170 atoms): 2,576 to 5,684 s each on 4 vCPUs (AMD EPYC, Intel Xeon).", "r²SCAN relaxation in our DFT code, 128 runs (170 atoms): 158 to 1,750 s each on 16 vCPUs (AMD EPYC, Intel Xeon).", "HSE06 single point in our DFT code, 4 runs (170 atoms): 580 to 999 s each on 16 vCPUs (AMD EPYC, Intel Xeon)."]}